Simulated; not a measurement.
{"formula": "UPu2Cl8", "space_group": "C2/m", "property": "magnetic ground state among collinear orders", "method": {"name": "r²SCAN+rVV10", "program": "dft", "known_error": "On compounds of Ce, Yb and the actinides in our tests, it told rightly whether a magnet has a net moment or is an antiferromagnet in 29 of 41, and gave moments to 30 of 43 that have no magnetic order."}, "notes": ["The moments are spins alone, and a site's is that within a sphere whose radius is about 0.4 of its atom's shortest bond.", "The polarisation is averaged over about 0.1 eV.", "The moments on uranium and plutonium are the spins alone, without the orbital moment, which opposes the spin and is usually as large or larger. The real moments on uranium and plutonium, and their order, may be quite different, and in many such metals they vanish. With five 5f electrons plutonium's real moment is about 1 μB at most, and with six it is zero, so a larger spin here doesn't mean a larger real moment.", "Without a U, r²SCAN+rVV10 can turn an insulating oxide or halide with moments into a metal.", "r²SCAN+rVV10 can give a metal moments that are too large, or that the real one lacks, and can choose the wrong order."], "caution": "Some of these results are doubtful; see the notes after them.", "values": {"magnetic_order": "ferrimagnetic", "kind_of_order_is_decided_in_this_method": false, "net_moment_μB_per_formula_unit": 8.0, "magnetisation_T": 0.35, "site_moments_μB": {"U": -2.74, "Pu": 5.11}, "spin_polarisation_at_fermi_level_percent": 100, "whole_band_gap_of_the_insulating_spin_eV": 1.5, "list_of_orders": [{"order": "spins opposed in none of the Pu–Pu pairs at 4.63 Å, none of the U–U pairs at 4.69 Å, all of the Pu–Pu pairs at 4.73 Å and none of the Pu–U pairs at 4.95 Å", "energy_meV_per_magnetic_atom": -14.6}, {"order": "spins opposed in half of the Pu–Pu pairs at 4.63 Å, all of the U–U pairs at 4.69 Å, half of the Pu–Pu pairs at 4.73 Å and half of the Pu–U pairs at 4.95 Å", "energy_meV_per_magnetic_atom": -11.0}, {"order": "parallel spins", "energy_meV_per_magnetic_atom": -9.6}, {"order": "spins opposed in all of the Pu–Pu pairs at 4.63 Å, none of the U–U pairs at 4.69 Å, all of the Pu–Pu pairs at 4.73 Å and none of the Pu–U pairs at 4.95 Å", "energy_meV_per_magnetic_atom": -5.3}, {"order": "the ground state's order (spins opposed in none of the Pu–Pu pairs at 4.63 Å, none of the U–U pairs at 4.69 Å, none of the Pu–Pu pairs at 4.73 Å and all of the Pu–U pairs at 4.95 Å)", "energy_meV_per_magnetic_atom": 0}]}, "structure": {"cell": {"a": 17.663, "b": 4.682, "c": 6.726, "beta": 72.13}, "sites": [["U", "2a", 0, 0, 0], ["Pu", "4i", 0.3166, 0, 0.6906], ["Cl", "4i", 0.0937, 0, 0.5658], ["Cl", "4i", 0.1656, 0, 0.0374], ["Cl", "4i", 0.2868, 0, 0.31], ["Cl", "4i", 0.5326, 0, 0.2049]], "relaxed_in": "r²SCAN+rVV10", "starting_structure": "a calculated one from the Alexandria database"}, "ground_state": {"method": "r²SCAN+rVV10", "program": "dft", "energy_above_hull_meV_per_atom": 52}, "notes_on_the_results": {"notes": ["By their coarse meshes of k-points, the list's energies can be several meV off.", "The crystal's relaxation moved far from the starting structure.", "The crystal's strongest bonds, judged by their lengths, formed layers before its relaxation, and now form a three-dimensional network.", "A partly filled 5f shell has several states in r²SCAN, and a calculation can end in one that is up to 0.1 eV per atom above the lowest, with another gap and another ranking of the magnetic orders. In our tests, r²SCAN's volumes for metals with moments on uranium, plutonium or americium ran from 6% too small to 15% too large. In our tests against measurement, r²SCAN bound uranium's fluorides and chlorides too strongly, by 0.06 to 0.24 eV per atom, and most at its highest valences.", "The magnetic order is undecided, since the lowest states are too close to rank with confidence. One of them has a net moment of 3.0 μB per formula unit, and the values are for another. Spins are parallel out to 4.72 Å, and opposed in all of the Pu–U pairs at 4.94 Å and in all at 5.33 Å.", "This is the lowest state found from 17 collinear starts. The list's distances and energies, per U or Pu atom, are from rougher runs with fewer k-points, on the structure relaxed from parallel spins. With the two compared states relaxed and with the full k-points, the lowest of them no longer lies lower. Some spins of a parallel start turned over by themselves, so there is no relaxed parallel state to compare with. The list leaves out further states, from −5.0 up.", "The ground state's Fermi level lies less than 0.1 eV above a gap of about 0.4 eV, with 1 electron between them for every 11 atoms. It is a half-metal, with its gap in the minority spin. Spin–orbit coupling, which is left out, splits the 5f bands of uranium and plutonium, and DFT can miss strong correlation in them, so the real states at the Fermi level may be quite different.", "Its bands and formation energy have no values with spin–orbit coupling, since the further runs for that didn't find the crystal's magnetic state again.", "The sizes of their spin moments in μB with the coupling, and in brackets without it, are: U 2.64 (2.75), Pu 4.94 (5.11), net 7.81 (14.00) per formula unit."]}}